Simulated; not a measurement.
{"formula": "AgMg2GaTe4", "space_group": "I-42m", "property": "electronic permittivity and Born charges", "method": {"name": "HSE06 perturbation theory, with the ions held, on the structure from r²SCAN+rVV10", "program": "dft", "known_error": "In our tests of HSE06 on 19 crystals without moments, the electronic permittivity was typically 2% from the measured one, and at worst 35% too low."}, "notes": ["Those differ slightly, which adds to the error of any difference between the runs, and can by itself fail a check.", "The indices and the reflectance, at normal incidence, hold well below the gap and above the vibrations, and the polarisability is by Clausius and Mossotti's relation. A single permittivity is a mean over directions, and the single index and the reflectance follow from the mean electronic permittivity. The principal indices are listed lowest first, and the birefringence is their spread.", "Tensors have x along a and y in the plane of a and b, and a Born tensor is that of the atom at its site's listed position, with a row for each direction of the field.", "The structure's stability wasn't tested in HSE06.", "The values leave out spin–orbit coupling.", "The remaining notes are on the crystal's structure and ground state.", "r²SCAN+rVV10 puts Cu's and Ag's filled d levels too high, so such a compound's gap is typically 0.6 to 1.1 eV too narrow, and can close.", "With spin–orbit coupling a gap in r²SCAN+rVV10 is usually too narrow, so it needn't be nearer the real one than the gap without."], "caution": "Some of these results are doubtful; see the notes after them.", "structure": {"cell": {"a": 6.403, "c": 12.398}, "sites": [["Ag", "2a", 0, 0, 0], ["Mg", "4d", 0, 0.5, 0.25], ["Ga", "2b", 0, 0, 0.5], ["Te", "8i", 0.2383, 0.2383, 0.3792]], "relaxed_in": "r²SCAN+rVV10", "starting_structure": "a calculated one from the Alexandria database"}, "values": {"electronic_permittivity": 6.44, "refractive_index": 2.54, "principal_refractive_indices": [2.51, 2.55, 2.55], "birefringence": 0.04, "reflectance_below_the_gap": 0.189, "electronic_polarisability_Å3_per_formula_unit": 39.1, "electronic_permittivity_tensor": [[6.5, 0, 0], [0, 6.5, 0], [0, 0, 6.3]], "born_charges_e": [{"site": "Ag", "mean": 1.06, "tensor": [[1.19, 0, 0], [0, 1.19, 0], [0, 0, 0.8]]}, {"site": "Mg", "mean": 1.95, "tensor": [[1.86, 0.27, 0], [-0.27, 1.86, 0], [0, 0, 2.14]]}, {"site": "Ga", "mean": 2.54, "tensor": [[2.58, 0, 0], [0, 2.58, 0], [0, 0, 2.46]]}, {"site": "Te", "mean": -1.88, "tensor": [[-1.87, -0.05, 0.34], [-0.05, -1.87, 0.34], [0.17, 0.17, -1.88]]}]}, "ground_state": {"method": "r²SCAN+rVV10", "program": "dft", "energy_above_hull_meV_per_atom": 15, "magnetic_order": "none"}, "notes_on_the_results": {"notes": ["The field's k-mesh was a little too coarse. So HSE06's response is corrected by two thirds of the change that r²SCAN shows from that mesh to a converged one, since HSE06's electronic permittivity changed by about that share in our tests. Uncorrected, the mean electronic permittivity is 6.32."]}, "run_times": {"this_property": ["HSE06 single point (8 atoms, 16 k-points): 15 s on 16 vCPUs (AMD EPYC).", "HSE06 DFPT permittivity and Born charges with their ground state (8 atoms, 16 k-points): 6.7 min on 16 vCPUs (AMD EPYC).", "HSE06 DFPT permittivity and Born charges with their ground state (8 atoms, 75 k-points): 13 min on 32 vCPUs (AMD EPYC).", "r²SCAN DFPT permittivity and Born charges with their ground state (8 atoms, 16 k-points): 68 s on 4 vCPUs (AMD EPYC).", "r²SCAN DFPT permittivity and Born charges with their ground state (8 atoms, 75 k-points): 83 s on 16 vCPUs (AMD EPYC).", "r²SCAN DFPT permittivity and Born charges with their ground state (8 atoms, 75 k-points, 7×7×7 k-mesh for the density and further k-points of its own for the field's response): 56 s on 16 vCPUs (AMD EPYC).", "Together these used 9.5 vCPU-hours."]}}